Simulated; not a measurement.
{"material": "amorphous Al₂Hf₂O₇ on GaSb", "family": "amorphous insulators on silicon, germanium and other cubic channels", "design": {"channel": "GaSb", "host": "Hf", "guest": "Al", "share": 0.5, "nitrogen": 0}, "what": "one cell of amorphous Al₂Hf₂O₇", "formula": "Al20Hf20O70", "method": "Quenched from the melt with the learned potential PET-MAD, which also gave the vibrations, and relaxed with its cell in r²SCAN (our DFT code). The gap with vibrations is from one snapshot, so its difference from the gap at rest is noisy. A gap is at Γ. It passes over one filled level for every 20 anions, and up to as many empty ones that are spread over fewer than ten atoms. The optical permittivity is from r²SCAN in VASP.", "check_against_measurements": {"summary": "This method failed its check, against internal photoemission from one group on 12 channels and photoemission from seven groups on silicon. Between channels, a change in the insulator's conduction edge over the channel's valence edge was 0.68 eV off (root mean square), where 0.5 was allowed and predicting no change gives 0.70. A change of insulator was 0.69 eV off for electrons, against 0.64, and 0.87 for holes, against 0.92. Without silica, both were about twice as far off as predicting no change. Against internal photoemission, the conduction edges of insulators other than silica lay 0.5 eV too low on silicon, on average, and 0.5 eV too high on germanium. Barriers for holes were 0.7 eV too high on average, and Al₂O₃'s and HfO₂'s on silicon 0.9 to 2.3 eV too high. Nine of the alloy channels weren't compared, SiGe among them. The channel's gap, which the barrier for electrons subtracts, is unchecked, as are the density, the permittivity and the bonds.", "properties": {}}, "caveats": ["By our own rule, a cell is partly crystallised if its cations' strongest Bragg peak is over half a perfect crystal's. Glassy ones have 0.15 to 0.4 of it, and some lie between.", "The hybrid's gaps of these glasses can miss those of real films by about 2 eV either way. Silica's is 9.9 eV against a measured 8.9 (Afanas'ev and Stesmans, 2000)."], "quench_ps": 13.8, "partly_crystallised": false, "density_g_cm3": 6.565, "optical_permittivity_zz": 3.478, "gap_ev": {"r2scan": 4.592, "hse06": 5.704, "dielectric_dependent_pbe0": 6.827, "dielectric_dependent_pbe0_with_vibrations": 6.602}, "cations": {"Al": {"anions_around": 4.9, "median_bond_angstrom": 1.833}, "Hf": {"anions_around": 6.4, "median_bond_angstrom": 2.109}}, "largest_force_left_ev_angstrom": 0.024, "structure_from_learned_potential": {"lattice_angstrom": [[11.041, 0.0, 0.0], [0.0, 11.041, 0.0], [0.0, 0.0, 11.041]], "sites_fractional": [["O", 0.2379, 0.8819, 0.723], ["Hf", 0.2799, 0.9246, 0.1065], ["O", 0.1365, 0.5898, 0.8914], ["O", 0.4862, 0.7944, 0.6649], ["O", 0.4114, 0.504, 0.4204], ["Hf", 0.0182, 0.2135, 0.6881], ["Hf", 0.538, 0.6345, 0.7341], ["Hf", 0.6999, 0.3283, 0.6494], ["Hf", 0.4416, 0.1491, 0.5379], ["O", 0.9648, 0.5021, 0.1998], ["Al", 0.0065, 0.9128, 0.4505], ["O", 0.571, 0.4643, 0.6746], ["O", 0.5481, 0.6755, 0.3447], ["O", 0.6994, 0.888, 0.5392], ["O", 0.6854, 0.7415, 0.8015], ["O", 0.3615, 0.5537, 0.6327], ["Al", 0.3922, 0.2608, 0.2716], ["O", 0.8635, 0.6223, 0.9374], ["O", 0.5038, 0.3688, 0.2504], ["O", 0.3902, 0.8007, 0.0142], ["Al", 0.5401, 0.5177, 0.3008], ["Al", 0.0993, 0.8129, 0.6494], ["Al", 0.4836, 0.9998, 0.2881], ["O", 0.3625, 0.6822, 0.8259], ["O", 0.1376, 0.8328, 0.0437], ["O", 0.1856, 0.1714, 0.7666], ["O", 0.274, 0.0621, 0.5322], ["Al", 0.862, 0.3696, 0.1798], ["O", 0.6904, 0.7786, 0.0464], ["O", 0.7797, 0.4047, 0.0428], ["Hf", 0.7985, 0.767, 0.6534], ["Al", 0.7704, 0.5544, 0.4522], ["O", 0.8971, 0.6258, 0.6965], ["O", 0.9434, 0.1393, 0.8571], ["O", 0.7153, 0.1642, 0.4303], ["Hf", 0.7091, 0.5656, 0.9985], ["O", 0.2949, 0.443, 0.8323], ["Al", 0.5567, 0.1008, 0.8137], ["O", 0.8428, 0.2023, 0.6399], ["O", 0.1417, 0.3117, 0.2722], ["Al", 0.2983, 0.9196, 0.4494], ["O", 0.5445, 0.5828, 0.9161], ["O", 0.7321, 0.2617, 0.2225], ["O", 0.4727, 0.0109, 0.1277], ["Hf", 0.3842, 0.8773, 0.829], ["Al", 0.1772, 0.2857, 0.432], ["Al", 0.0371, 0.4356, 0.3329], ["Al", 0.4149, 0.1246, 0.038], ["O", 0.3547, 0.7646, 0.4608], ["O", 0.8101, 0.9448, 0.7398], ["O", 0.95, 0.2467, 0.1072], ["Hf", 0.9912, 0.5116, 0.6076], ["O", 0.9026, 0.919, 0.9581], ["Al", 0.6237, 0.2897, 0.3457], ["Hf", 0.7175, 0.8954, 0.9126], ["O", 0.6747, 0.6577, 0.5599], ["O", 0.3297, 0.2591, 0.4191], ["O", 0.0139, 0.8615, 0.3012], ["O", 0.6118, 0.1401, 0.6635], ["O", 0.148, 0.6452, 0.6346], ["O", 0.7392, 0.3263, 0.8231], ["O", 0.3798, 0.2987, 0.6485], ["O", 0.1401, 0.4412, 0.47], ["Hf", 0.9864, 0.9333, 0.1297], ["Al", 0.9576, 0.976, 0.8105], ["O", 0.3212, 0.9432, 0.2886], ["O", 0.3177, 0.019, 0.953], ["O", 0.9515, 0.8107, 0.5594], ["O", 0.152, 0.8728, 0.5001], ["O", 0.4726, 0.2064, 0.9122], ["Hf", 0.9788, 0.6762, 0.2806], ["O", 0.0782, 0.2105, 0.5226], ["Al", 0.4055, 0.6437, 0.9834], ["Hf", 0.7644, 0.0543, 0.5688], ["O", 0.5041, 0.154, 0.3308], ["O", 0.0186, 0.817, 0.7939], ["Hf", 0.8163, 0.2284, 0.9517], ["O", 0.3238, 0.2054, 0.1407], ["O", 0.6766, 0.4575, 0.3688], ["O", 0.5507, 0.9446, 0.8544], ["O", 0.6007, 0.8932, 0.3077], ["Hf", 0.3231, 0.2671, 0.8146], ["O", 0.4652, 0.9717, 0.4696], ["O", 0.1239, 0.06, 0.1317], ["Al", 0.1271, 0.2301, 0.1242], ["O", 0.1749, 0.3187, 0.9964], ["Hf", 0.2664, 0.6072, 0.4642], ["O", 0.6969, 0.0933, 0.9229], ["O", 0.7971, 0.6905, 0.3367], ["O", 0.62, 0.5813, 0.1583], ["O", 0.5547, 0.3095, 0.5049], ["O", 0.0411, 0.3871, 0.7211], ["Hf", 0.0136, 0.7142, 0.944], ["Al", 0.2153, 0.469, 0.9744], ["Hf", 0.8544, 0.155, 0.3092], ["Al", 0.2212, 0.0383, 0.6807], ["O", 0.8135, 0.4421, 0.5721], ["Al", 0.2514, 0.5816, 0.7549], ["O", 0.3181, 0.5455, 0.0639], ["O", 0.0522, 0.0142, 0.6819], ["O", 0.9194, 0.3237, 0.3363], ["O", 0.9411, 0.7458, 0.1188], ["O", 0.1488, 0.6293, 0.3268], ["Hf", 0.5442, 0.8003, 0.4838], ["Al", 0.4497, 0.4262, 0.5656], ["O", 0.9073, 0.0356, 0.4493], ["O", 0.8461, 0.0213, 0.1899], ["Hf", 0.6692, 0.7505, 0.2265], ["O", 0.3982, 0.0703, 0.7283], ["O", 0.9407, 0.5528, 0.4284]]}, "structure_after_r2scan": {"lattice_angstrom": [[11.055, -0.113, 0.084], [-0.113, 11.076, -0.324], [0.084, -0.324, 10.814]], "sites_fractional": [["O", 0.2418, 0.8788, 0.7239], ["Hf", 0.2642, 0.9226, 0.1067], ["O", 0.1201, 0.5875, 0.9043], ["O", 0.4844, 0.7924, 0.6632], ["O", 0.4111, 0.4978, 0.4064], ["Hf", 0.0153, 0.1938, 0.668], ["Hf", 0.5438, 0.6399, 0.7301], ["Hf", 0.6919, 0.3317, 0.6384], ["Hf", 0.435, 0.1493, 0.534], ["O", 0.9654, 0.511, 0.1898], ["Al", 0.0144, 0.9184, 0.4745], ["O", 0.5686, 0.47, 0.6635], ["O", 0.5545, 0.6689, 0.3315], ["O", 0.6987, 0.8873, 0.5479], ["O", 0.6842, 0.7565, 0.8028], ["O", 0.3556, 0.5506, 0.6218], ["Al", 0.3979, 0.2499, 0.2722], ["O", 0.8404, 0.6086, 0.9501], ["O", 0.513, 0.3531, 0.2393], ["O", 0.3801, 0.8034, 0.0135], ["Al", 0.5444, 0.5109, 0.2864], ["Al", 0.1036, 0.8064, 0.654], ["Al", 0.494, 0.9905, 0.2775], ["O", 0.3613, 0.6804, 0.8232], ["O", 0.1176, 0.818, 0.0665], ["O", 0.182, 0.1786, 0.7427], ["O", 0.2687, 0.0561, 0.5249], ["Al", 0.8768, 0.3551, 0.1777], ["O", 0.6658, 0.8241, 0.0556], ["O", 0.7801, 0.3715, 0.0488], ["Hf", 0.8026, 0.7651, 0.6556], ["Al", 0.7727, 0.5554, 0.4485], ["O", 0.8972, 0.6256, 0.7089], ["O", 0.97, 0.1308, 0.852], ["O", 0.7361, 0.1927, 0.48], ["Hf", 0.7017, 0.5074, 0.9709], ["O", 0.2831, 0.4483, 0.8238], ["Al", 0.5458, 0.1115, 0.8145], ["O", 0.8307, 0.2079, 0.7002], ["O", 0.1549, 0.3286, 0.2549], ["Al", 0.3026, 0.9097, 0.4446], ["O", 0.5427, 0.5875, 0.9097], ["O", 0.7577, 0.2539, 0.2509], ["O", 0.4831, 0.0181, 0.1199], ["Hf", 0.3858, 0.872, 0.8276], ["Al", 0.1701, 0.2912, 0.414], ["Al", 0.0594, 0.46, 0.3168], ["Al", 0.4105, 0.1189, 0.0356], ["O", 0.3615, 0.7575, 0.4499], ["O", 0.8205, 0.9468, 0.7429], ["O", 0.9703, 0.2556, 0.079], ["Hf", 0.9877, 0.5076, 0.6075], ["O", 0.8952, 0.9291, 0.9693], ["Al", 0.63, 0.2932, 0.3419], ["Hf", 0.7093, 0.9135, 0.9174], ["O", 0.6774, 0.6559, 0.5614], ["O", 0.3217, 0.2547, 0.4167], ["O", 0.014, 0.8682, 0.3153], ["O", 0.5992, 0.149, 0.6656], ["O", 0.1467, 0.6421, 0.6393], ["O", 0.7193, 0.3699, 0.827], ["O", 0.383, 0.3015, 0.6503], ["O", 0.141, 0.4422, 0.473], ["Hf", 0.9743, 0.9418, 0.1457], ["Al", 0.9669, 0.9715, 0.8186], ["O", 0.3285, 0.9351, 0.2823], ["O", 0.3089, 0.0132, 0.952], ["O", 0.9572, 0.8021, 0.5641], ["O", 0.1595, 0.854, 0.4986], ["O", 0.4629, 0.2126, 0.9181], ["Hf", 0.9717, 0.6836, 0.2862], ["O", 0.0552, 0.2044, 0.4805], ["Al", 0.4059, 0.6467, 0.9816], ["Hf", 0.7533, 0.0513, 0.5991], ["O", 0.5087, 0.1462, 0.3363], ["O", 0.0233, 0.8161, 0.8074], ["Hf", 0.8308, 0.2392, 0.913], ["O", 0.3164, 0.1928, 0.1448], ["O", 0.6749, 0.4588, 0.364], ["O", 0.5455, 0.9594, 0.8519], ["O", 0.6054, 0.882, 0.3028], ["Hf", 0.3142, 0.2713, 0.8193], ["O", 0.467, 0.9668, 0.4718], ["O", 0.1205, 0.058, 0.1288], ["Al", 0.1345, 0.2293, 0.1119], ["O", 0.1975, 0.3142, 0.9838], ["Hf", 0.2699, 0.6029, 0.4579], ["O", 0.6999, 0.1151, 0.9083], ["O", 0.7956, 0.6876, 0.3439], ["O", 0.6268, 0.5668, 0.1397], ["O", 0.5503, 0.3106, 0.4963], ["O", 0.0262, 0.3694, 0.706], ["Hf", 0.9925, 0.7084, 0.952], ["Al", 0.2101, 0.4739, 0.9738], ["Hf", 0.8816, 0.1791, 0.3669], ["Al", 0.2297, 0.0328, 0.6811], ["O", 0.813, 0.438, 0.5644], ["Al", 0.2505, 0.5813, 0.7493], ["O", 0.3187, 0.5499, 0.0627], ["O", 0.062, 0.9967, 0.6728], ["O", 0.9437, 0.3443, 0.3318], ["O", 0.8994, 0.757, 0.1339], ["O", 0.1438, 0.6106, 0.3209], ["Hf", 0.5487, 0.7982, 0.4735], ["Al", 0.4441, 0.4244, 0.5578], ["O", 0.9066, 0.0369, 0.4979], ["O", 0.8707, 0.0467, 0.241], ["Hf", 0.6833, 0.7376, 0.2087], ["O", 0.3899, 0.0764, 0.7274], ["O", 0.9423, 0.5656, 0.4353]]}, "run_times": ["r²SCAN and HSE06 on the channel's crystal in our DFT code (8 atoms): 64 s on 16 vCPUs (AMD EPYC).", "melt, quench and vibrations of the glass with PET-MAD, 6 runs (110 atoms): 1,183 to 3,055 s each on 4 vCPUs (AMD EPYC, Intel Xeon).", "r²SCAN relaxation of the glass in our DFT code, 6 runs (110 atoms): 103 to 421 s each on 16 vCPUs (AMD EPYC, Intel Xeon).", "levels of the glass in our DFT code, once with HSE06 and twice with dielectric-dependent PBE0, 6 runs (110 atoms): 289 to 497 s each on 16 vCPUs (AMD EPYC).", "melt and quench of the insulator on the channel with PET-MAD, 10 runs (265 atoms): 516 to 1,347 s each on 16 vCPUs (AMD EPYC, Intel Xeon).", "r²SCAN relaxation of the stack in our DFT code, 10 runs (265 atoms): 370 to 1,816 s each on 16 vCPUs (AMD EPYC, Intel Xeon)."]}